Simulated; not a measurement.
{"formula": "NdAg2In", "space_group": "Fm-3m", "property": "optical response and colour of a metal", "method": {"name": "r²SCAN", "program": "our DFT code", "known_error": "In our tests on 21 metals, its reflectance near 633 nm missed the measured one by 4 percentage points in the median, but by 19 to 28 in copper, TiN and AuAl₂, and in an earlier test by 38 in VN."}, "notes": ["The spectrum is that of independent particles, without local fields or spin–orbit coupling. The free electrons' damping isn't calculated, but taken as 0.1 eV. The transitions between bands are smeared by 0.1 eV, and their lifetimes, which would smooth peaks and dips, are left out.", "A reflectance is a flat surface's at normal incidence, and the colour is that of its mirror reflection in daylight. They and ε are means over polarisations. The film is free-standing and has that mean ε, and the sunlight is AM1.5G. The sphere is far smaller than the wavelength, and a value for a range is a mean over photon energy. The dip is the lowest clear local minimum from 390 to 750 nm, and its place is only rough.", "r²SCAN puts the filled d bands of Ag too high, so any transitions from them begin too low, in a true metal by some tenths of an eV. The 4f electrons of Nd are held in the core, so every transition from or to them is missing.", "The lowest plasmon is taken as the first energy at which ε₁ rises through zero with an ε₂ under 2, or under 5 if that zero is sharp. The strongest peak of energy loss can lie far higher. Over 8 eV ε₁ often grazes zero, so the plasmon can be many eV wide, and another zero could have counted. Its energy hasn't been tested against measurement.", "The remaining notes are on the crystal's structure and ground state.", "Nd is calculated as trivalent, with its 4f electrons held in the core, so their moment and levels are left out. Its PAW file is pslibrary's, regenerated with an added f projector that was set by agreement with VASP."], "structure": {"cell": {"a": 7.087}, "sites": [["Nd", "4a", 0, 0, 0], ["Ag", "8c", 0.25, 0.25, 0.25], ["In", "4b", 0.5, 0.5, 0.5]], "relaxed_in": "r²SCAN", "starting_structure": "a measured one from the Crystallography Open Database"}, "values": {"unscreened_plasma_energy_of_free_electrons_eV": 4.47, "lowest_plasmon_eV": 11.64, "interband_onset_eV": null, "reflectance_percent": {"450 nm": 47, "550 nm": 57, "633 nm": 55, "650 nm": 54}, "permittivity_at_633_nm": {"ε1": 1.6, "ε2": 23}, "dip_in_reflectance": {"wavelength_nm": 420, "reflectance_percent": 45}, "interband_ε2": {"0.5 eV": 21, "0.75 eV": 29, "1 eV": 24, "1.25 eV": 19, "1.5 eV": 17, "2 eV": 23, "3 eV": 13, "5 eV": 7.6}, "colour_CIELAB": {"L*": 79, "a*": -2, "b*": 9, "C*": 9}, "sunlight_absorbed_by_an_opaque_piece_percent": 45, "daylight_through_a_10_nm_film_percent": 25, "absorption_of_a_small_sphere_in_water_um2_per_um3": {"400 to 700 nm": 17, "700 to 1350 nm": 6.4}, "mean_interband_ε2_from_800_to_2500_nm": 23}, "ground_state": {"method": "r²SCAN", "program": "our DFT code", "energy_above_hull_meV_per_atom": 0, "magnetic_order_without_4f_moments": "none"}, "notes_on_the_results": {"notes": ["The mean ε₁ first rises through zero at 1.31 eV, but with an ε₂ of 20 that is too damped to count as a plasmon. The lowest zero that is sharp, or has little loss, is the plasmon at 11.64 eV.", "Up to 8 eV, the mean ε₂ of the transitions between bands has local peaks of 29 at 0.8 eV, 23 at 2.0 eV and 4.2 at 7.7 eV. It is already over 1 at 0.3 eV, the lowest energy that is looked at, so no onset is given. A clear window, in which it stays under 1 just above the plasmon, is looked for only where the plasmon lies under 5 eV.", "The absorption of a small sphere of it in water has no strong, clear peak between 0.5 and 5 eV, but rises to 68 μm² per μm³ by 5 eV. The sphere's plasmon needs ε₁ near −3.5 and a small ε₂."]}, "run_times": {"this_property": ["Our DFT code, r²SCAN single point with independent-particle optics (4 atoms, 9×9×9 k-mesh, 31 empty bands): 1.7 min on 4 vCPUs (AMD EPYC)."]}}